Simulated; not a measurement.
{"material": "amorphous Sn₈₀Si₁₂Zn₈ oxide", "nominal_atomic_percent": {"O": 65.75, "Si": 4.11, "Sn": 27.4, "Zn": 2.74}, "how_its_cells_were_made": "The learned potential PET-MAD-S 1.6 cooled 6 melts of about 99 atoms (starting temperature 3200 to 3600 K) at 70 to 79 K/ps, with its pressure corrected to DFT's, to 45% of their starting temperature, and then to 300 K in a few ps. VASP, in r²SCAN+rVV10 without spin, then relaxed each glass's atoms and volume at 0 K. Springs kept the hot anions from pairing. So fast a quench leaves more disorder than a real glass has, and the composition may really crystallise or unmix.", "cell": "Number 1 of 6. One cell's values scatter about the glass's.", "atoms_in_the_cell": {"O": 65, "Si": 4, "Sn": 27, "Zn": 3}, "structure": {"method": "A learned potential's quench, last relaxed in r²SCAN+rVV10 by our DFT code.", "cubic_cell_side_angstrom": 10.697, "positions_angstrom": {"O": [[5.78, 8.89, 0.48], [7.12, 4.44, 8.04], [5.74, 1.43, 3.47], [10.33, 2.69, 7.84], [3.79, 9.83, 2.44], [9.58, 2.44, 5.25], [2.98, 5.18, 2.51], [7.84, 6.91, 7.3], [4.78, 5.32, 0.35], [3.25, 3.24, 0.91], [5.35, 4.17, 6.32], [7.52, 4.1, 0.77], [9.95, 2.72, 0.52], [0.85, 4.59, 0.89], [0.7, 2.83, 3.21], [9.17, 5.07, 2.64], [8.76, 9.28, 0.24], [3.36, 2.95, 4.07], [4.28, 0.97, 0.38], [7.2, 9.41, 6.31], [9.76, 0.53, 9.49], [4.37, 9.1, 7.04], [8.95, 8.36, 2.83], [5.48, 3.2, 9.55], [4.32, 7.33, 1.94], [8.34, 2.03, 2.65], [0.96, 3.92, 6.02], [3.19, 4.19, 8.84], [0.86, 5.94, 3.61], [2.06, 0.89, 2.07], [1.72, 8.24, 5.56], [2.7, 6.92, 7.91], [10.17, 0.27, 1.89], [3.82, 8.18, 4.29], [10.44, 6.93, 0.92], [5.71, 6.86, 9.19], [7.59, 6.55, 4.42], [6.23, 8.78, 3.27], [8.13, 0.04, 4.13], [5.33, 4.14, 2.62], [6.89, 9.55, 8.83], [3.73, 9.27, 9.92], [10.54, 7.95, 8.13], [9.66, 7.96, 5.35], [8.64, 5.74, 9.81], [5.47, 6.84, 6.24], [2.44, 6.93, 10.7], [4.98, 1.68, 6.15], [0.45, 5.27, 8.6], [4.79, 0.91, 8.53], [7.07, 4.03, 4.47], [9.23, 4.81, 6.45], [7.14, 0.06, 1.65], [2.9, 5.47, 5.66], [2.49, 1.83, 7.72], [0.36, 10.4, 4.56], [9.85, 0.02, 7.0], [1.74, 1.52, 10.19], [1.66, 10.1, 7.61], [7.28, 1.12, 9.92], [7.0, 6.57, 1.35], [3.13, 0.17, 4.91], [1.36, 8.45, 2.43], [7.59, 1.75, 7.13], [1.07, 9.45, 10.59]], "Si": [[7.22, 0.89, 3.06], [10.11, 3.39, 6.4], [4.65, 8.51, 2.95], [4.11, 4.46, 1.57]], "Sn": [[7.05, 5.38, 6.12], [7.41, 8.5, 1.49], [2.07, 9.47, 3.99], [3.52, 7.4, 6.14], [7.19, 5.06, 2.68], [0.17, 9.1, 6.48], [0.66, 1.06, 8.35], [9.53, 6.2, 8.07], [1.88, 4.32, 4.22], [8.23, 0.23, 8.12], [5.99, 2.7, 7.67], [6.57, 5.02, 9.91], [3.57, 2.43, 9.62], [5.65, 10.59, 10.11], [5.26, 3.07, 4.64], [6.22, 8.17, 7.56], [2.07, 5.0, 7.53], [1.19, 2.6, 1.24], [10.4, 8.94, 1.31], [9.54, 4.81, 0.68], [3.59, 0.31, 6.88], [2.69, 10.37, 0.59], [10.01, 1.26, 3.76], [4.39, 7.39, 10.63], [8.79, 1.03, 0.57], [1.53, 6.39, 1.7], [7.92, 8.69, 4.64]], "Zn": [[1.55, 7.98, 9.21], [9.73, 6.5, 3.93], [3.67, 1.14, 3.22]]}}, "density": {"method": "The volume that VASP's r²SCAN+rVV10 gave after the learned potential's quench.", "known_error": "It was 4% from the measured density (root mean square) in 45 oxide glasses and dense films.", "g_per_cm3": 6.18}, "thermal_conductivity": {"method": "Calculated by the harmonic theory of Allen and Feldman, in r²SCAN+rVV10 without spin, by our plane-wave PAW DFT code. That relaxed the cell's atoms again at its volume, to 0.003 eV/Å, and found its force constants by perturbation theory, at 500 eV and Γ. They were interpolated to 4×4×4 wavevectors, with the long-ranged forces of the Born charges. A mode's diffusivity sums its couplings to the others by the heat flux, and we gave that sum's delta function a Gaussian's standard deviation of 1.2 meV, which is four spacings of the lower half of the modes. The modes have Bose–Einstein statistics, and the structure is frozen at every temperature. Anharmonicity, the long free paths of sound waves, any electrons' heat and a film's interfaces are left out.", "known_error": "It usually reads low, and it failed its check on films. For about 55 bulk oxide glasses at room temperature, it gave a median 0.8 of the measured value, and 0.65 to 1.1 for eight in ten. About a quarter of those were measured as diffusivities, which we multiplied by our own heat capacities. For 19 oxide and nitride films the median was 0.8 too, but that range was 0.5 to 1.6, and it predicted the changes between one laboratory's films no better than assuming none. In–Zn and In–Ga–Zn oxides read 0.45 to 0.75, and no oxide of Hf or Zr could be checked. Other temperatures are nearly unchecked, and the cold values can be much lower still, as Si₃N₄'s was at 100 K.", "at_300_k_w_per_m_k": 0.772, "along_x_y_and_z_at_300_k_w_per_m_k": [0.871, 0.744, 0.702], "by_temperature_w_per_m_k": {"100 K": 0.407, "150 K": 0.55, "200 K": 0.652, "250 K": 0.722, "300 K": 0.772, "400 K": 0.834, "500 K": 0.868, "600 K": 0.888}}, "dielectric_response": {"method": "Perturbation theory in r²SCAN+rVV10 by our DFT code, on a shifted 2×2×2 mesh, with the ions' part from the harmonic modes at Γ. One soft mode can dominate that part in a cell.", "known_error": "These weren't themselves checked against measurements. In 356 oxide cells both constants were a median 2% above those of a method in VASP, whose static constant erred by about 25% against measured oxides. That one was 1.6 to 1.8 times too high for five of nine films with much La or Zr, and only 0.4 to 0.6 of the four highest measured constants, those of Nb₂O₅, SrTa₂O₆, LaLuO₃ and a bismuth borate.", "electronic_dielectric_constant": 4.04, "static_dielectric_constant": 15.6, "mean_born_charges_e": {"O": -2.03, "Si": 3.47, "Sn": 4.12, "Zn": 2.33}}, "run_times": ["r²SCAN+rVV10 relaxation, perturbation theory with a field and Allen–Feldman sums in our DFT code (99 atoms): 598 s on 16 vCPUs (AMD EPYC)."]}